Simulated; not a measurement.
{"formula": "ScZr4Se8", "space_group": "R-3m", "property": "vacancy", "of": {"defect": "Se vacancy", "site": ["Se", "6c", 0, 0, 0.2485], "charge": 0}, "method": {"name": "r²SCAN supercell, relaxed in a fixed cell", "program": "dft", "known_error": "In 25 pure metals the vacancy's energy was 0.3 eV from the measured one on average and up to 1.1 eV off; no alloy or metallic compound was checked, and of magnetic compounds only two oxides, whose O vacancies were 0.3 and 0.9 eV too high."}, "notes": ["It is in a supercell of 52 atoms that repeats every 10.8 Å.", "In the compound the chemical potential of Se is at most its element's, and wherever it is lower, the vacancy costs less by as much.", "An element's sites are numbered in the order in which the structure lists them."], "caution": "Some of these results are doubtful; see the notes after them.", "structure": {"cell": {"a": 7.531, "c": 19.188}, "sites": [["Sc", "3a", 0, 0, 0], ["Zr", "3b", 0, 0, 0.5], ["Zr", "9d", 0.5, 0, 0.5], ["Se", "6c", 0, 0, 0.2485], ["Se", "18h", 0.1648, 0.8352, 0.5856]], "relaxed_in": "r²SCAN", "starting_structure": "a calculated one from the Alexandria database"}, "values": {"formation_energy_with_its_atom_put_in_its_element_eV": 3.42, "the_same_with_no_atom_moved_eV": 3.86, "element_as": "trigonal Se (space group P3_121)", "change_of_net_moment_muB": null}, "ground_state": {"method": "r²SCAN", "program": "dft", "energy_above_hull_meV_per_atom": 2, "magnetic_order": "none"}, "notes_on_the_results": {"notes": ["Of the sites that DFT relaxed, the cheapest is Se1. The energy with no atom moved is rough, since it adds the gain by relaxing as found on the relaxation's coarser k-points.", "Relaxing moves the nearest atoms: 3 Zr by 0.44 Å outwards.", "The final run's finer k-points lowered the vacancy's energy by 0.10 eV, which is included. The vacancy is set against the supercell relaxed without it, which lies 0.09 eV under the undistorted crystal. A learned potential (PET-OMat) gave DFT its first guesses, and found no other low minimum by pushing the atoms around this vacancy. From the undistorted crystal, DFT reached the same energy. Also relaxed: Se2, 0.46 eV higher (its largest move is Sc's 0.18 Å). That comparison is only on the relaxation's coarser k-points.", "It came out with a moment of 0.7 μB, which isn't settled, since r²SCAN gives false moments to some non-magnetic metals."]}, "run_times": {"this_property": ["The learned potential PET-OMat, relaxations of a supercell with a vacancy (51 atoms, 2 defect positions): 71 s on 16 vCPUs (AMD EPYC).", "r²SCAN relaxation in a fixed cell, 6 runs (3×3×3 k-mesh): from 46 s (51 atoms, 6 steps) to 2.1 min (51 atoms, 9 steps) on 16 vCPUs (AMD EPYC), summing to 8.2 min.", "r²SCAN single point, 12 runs: from 12 s (13 atoms, 448 k-points) to 4.0 min (51 atoms, 112 k-points, spin-polarised) on 16 vCPUs (AMD EPYC), summing to 21 min.", "r²SCAN single point (13 atoms, 108 k-points): 11 s on 4 vCPUs (AMD EPYC).", "Together these used 8.1 vCPU-hours.", "Its runs, timed or not, include those on the perfect crystal, but not any shared ones behind its element's energy."]}}